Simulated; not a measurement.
{"formula": "Ni2Sn5", "space_group": "C2/c", "property": "plasma frequency and Fermi velocity", "method": {"name": "r²SCAN", "program": "The DFT code and BoltzTraP2 26.3.1", "known_error": "In our tests on 28 metals, its plasma frequencies missed the measured ones by 13% in the median and were mostly too high, most of all in the magnets Fe and FeSn, at 1.7 and 2.6 times the measured."}, "notes": ["BoltzTraP2 interpolated the bands from 4503 irreducible k-points. The sums over the Fermi surface are at 300 K, without spin–orbit coupling. The plasma frequency is Drude's, unscreened. All electrons are taken to have one mean free path λ, which isn't calculated. Correlations that make electrons heavier are left out.", "The remaining notes are on the crystal's structure and ground state.", "r²SCAN puts grey tin, the reference for Sn, about 0.1 eV per atom too far below white tin, the metal (against the real difference in Mehl et al., arXiv:2010.07168). So a metal's formation energy can be about 0.1 eV too high for each Sn atom, as our fit to measured intermetallics also finds, with a wide scatter. That changes its energy above the hull only where elemental Sn is a competing phase."], "values": {"plasma_frequency_eV": 4.67, "rms_fermi_velocity_1e5_m_per_s": 6.72, "resistivity_times_mean_free_path_1e-16_ohm_m2": 16.1, "lowest_plasma_frequency_eV": 3.93, "highest_plasma_frequency_eV": 5.62, "resistivity_times_mean_free_path_along_best_axis_1e-16_ohm_m2": 11.6, "resistivity_times_mean_free_path_along_worst_axis_1e-16_ohm_m2": 21.3}, "structure": {"cell": {"a": 14.193, "b": 6.568, "c": 6.394, "beta": 103.98}, "sites": [["Ni", "8f", 0.1145, 0.2348, 0.0979], ["Sn", "4e", 0, 0.9432, 0.25], ["Sn", "8f", 0.0904, 0.3924, 0.4562], ["Sn", "8f", 0.2108, 0.1056, 0.7888]], "relaxed_in": "r²SCAN", "starting_structure": "a calculated one from the Alexandria database"}, "ground_state": {"method": "r²SCAN", "program": "dft", "energy_above_hull_meV_per_atom": 138, "magnetic_order": "none"}, "notes_on_the_results": {"notes": ["The plasma frequency is 5.62 eV at 4° from the normal to the bc plane, 4.31 at 4° from c and 3.93 along b, with a root mean square of 4.67. On their own k-mesh, these sums have 0.38 states per eV and atom at the Fermi level.", "The resistivity times λ is 11.6 × 10⁻¹⁶ Ω m² at 2° from the normal to the bc plane, 18.8 at 2° from c and 21.3 along b, with a harmonic mean of 16.1."]}, "run_times": {"this_property": ["r²SCAN single point with band energies, 13 runs (14 atoms, 144 k-points): from 15 s (bands at 80 k-points) to 2.0 min (bands at 1,126 k-points) on 16 vCPUs, summing to 13 min.", "BoltzTraP2, band interpolation and Boltzmann transport, 4 runs (14 atoms, 8 bands): from 6 s (201 irreducible k-points) to 21 s (1,614 irreducible k-points) on 4 vCPUs (AMD EPYC), summing to 44 s.", "BoltzTraP2, band interpolation and Boltzmann transport (14 atoms, 8 bands, 4,503 irreducible k-points): 45 s on 32 vCPUs (AMD EPYC).", "Together these used 3.9 vCPU-hours."]}}